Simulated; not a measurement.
{"formula": "PdPtCuAl", "space_group": "Pmmm", "property": "orbital make-up of the electronic states", "method": {"name": "r²SCAN, with Löwdin's projections of the states", "program": "our DFT code", "known_error": "In our tests on 61 crystals, our DFT code and VASP agreed within 0.05 eV on a centre and 1 point on a share nine times in ten, but another choice of orbitals often changes a share by 10 to 60% of itself, and typically moves a centre by 0.1 eV, or by 0.3 for an early metal's d and 0.7 for a metal's p."}, "notes": ["Our DFT code projects the states on free atoms' orbitals, made orthogonal by Löwdin's method, and our own script averages over energy, so counts and shares are approximate.", "A shell's centre is the mean energy of the middle 80% of its filled states, over all its element's atoms, and its marks are the means around their 10% and 90% points. Its count includes its share of the bonds, so a formally empty shell has one too.", "Energies are from the Fermi level, and states are counted down to −12 eV, or −17 for Al 3p. A shell may have gaps between its marks, so its centre is a mean and needn't be a level. Weight in a distant band can pull a mark far out, and the centre too.", "Densities of states are of both spins, and are converged to about 5%, except beside narrow peaks and in dips. Those at the Fermi level are averaged over about 0.1 eV, so beside a steep edge they take in its tail.", "The rest of the states lies in shells that aren't named, such as most elements' outer s, or in no orbital, as between the atoms. Most metals' empty p shells aren't projected on, so their neighbours' counts and shares take in part of that weight.", "These states are calculated without spin–orbit coupling, which would split Pt 5d."], "values": {"filled_shells": {"Pd 4d": {"electrons_per_atom": 9.4, "centre_eV": -3.57, "lower_mark_eV": -5.7, "upper_mark_eV": -1.5}, "Pt 5d": {"electrons_per_atom": 9.1, "centre_eV": -3.71, "lower_mark_eV": -5.9, "upper_mark_eV": -1.4}, "Cu 3d": {"electrons_per_atom": 9.7, "centre_eV": -2.72, "lower_mark_eV": -4.6, "upper_mark_eV": -1.5}, "Al 3p": {"electrons_per_atom": 2.1, "centre_eV": -4.75, "lower_mark_eV": -7.6, "upper_mark_eV": -1.4}}, "states_at_the_fermi_level_per_eV_per_atom": 0.16, "mean_states_per_eV_per_atom_in_ranges_from_the_fermi_level": {"−1.5 to 0 eV": 0.59, "−0.3 to 0 eV": 0.17, "0 to 0.3 eV": 0.17, "0 to 1.5 eV": 0.29}, "shares_at_the_fermi_level_percent": {"Al 3p": 26, "Pt 5d": 17, "Pd 4d": 14, "Cu 3d": 10, "the rest": 33}, "states_at_the_fermi_level_per_eV_per_atom_of_its_element": {"Pd 4d": 0.088, "Pt 5d": 0.11, "Cu 3d": 0.067, "Al 3p": 0.17}}, "structure": {"cell": {"a": 3.455, "b": 3.957, "c": 3.996}, "sites": [["Pd", "1a", 0, 0, 0], ["Pt", "1g", 0, 0.5, 0.5], ["Cu", "1f", 0.5, 0.5, 0], ["Al", "1d", 0.5, 0, 0.5]], "relaxed_in": "r²SCAN", "starting_structure": "a calculated one from the Alexandria database"}, "ground_state": {"method": "r²SCAN", "program": "our DFT code", "energy_above_hull_meV_per_atom": 7, "magnetic_order": "none"}, "notes_on_the_results": {"notes": ["Within 1.5 eV of the Fermi level the density of states, per eV and atom and averaged over about 0.1 eV, is highest (1.22) at −1.05 eV. Within 1.5 eV of the Fermi level it is lowest (0.16) at +0.05 eV."]}, "run_times": {"this_property": ["Our DFT code, r²SCAN single point with density of states (4 atoms, 810 k-points, 5,491-point k-mesh for the density of states): 38 s on 4 vCPUs (AMD EPYC)."]}}